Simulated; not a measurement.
{"series": "Ions by the loss of Cl from MoOₙHCl, in the gas", "what_changes": "the number of O ligands, n", "about": "These values are gathered from the members' own records, and the series may have further members that aren't given here. A pair of members is compared in the methods that have both. The methods disagree on it if two put it in opposite orders, each by more than any stated margin, and it's otherwise too close to tell if one is within that margin. Signs are counted likewise. A percentage is null where the mean size is within the margin. Agreement between methods doesn't show that they're right.", "quantities": [{"quantity": "the threshold at 0 K of dissociative attachment, with the electron on what is lost, in eV", "methods_and_checks": ["A threshold is the least energy that an electron has to bring for the parts at rest, with no barrier or resonance calculated, and a negative one means that the step gives out energy. Single points in PySCF, in a triple-zeta basis with diffuse functions (quadruple zeta for CCSD(T)), on ωB97X-D3(BJ) structures, with a shared spin–orbit shift and, unless the value is vertical, zero-point energy. A member may never have been made. Each ion has the lowest form that any start reached. Other isomers weren't searched for, and may lie lower. Thresholds of attachment aren't checked against measurements."], "members": [{"member": "e⁻ + MoHCl → MoH + Cl⁻", "ωB97M-V": 0.37, "PBE0-D3(BJ)": 0.33, "r²SCAN-D4": 0.34, "B2GP-PLYP-D3(BJ)": 0.41, "CCSD(T)": 0.33}, {"member": "e⁻ + Mo(O)HCl → Mo(O)H + Cl⁻", "ωB97M-V": 1.09, "PBE0-D3(BJ)": 1.12, "r²SCAN-D4": 1.14, "B2GP-PLYP-D3(BJ)": 1.22, "CCSD(T)": 1.16}, {"member": "e⁻ + MoO2HCl → MoO2H + Cl⁻", "ωB97M-V": 0.83, "PBE0-D3(BJ)": 0.94, "r²SCAN-D4": 1.02, "B2GP-PLYP-D3(BJ)": 1.09, "CCSD(T)": 0.99}], "agreement": {"margin": 0.05, "all methods": {"on_each_member's_sign": {"agree": 3, "disagree": 0}, "on_each_pair's_order": {"agree": 3, "disagree": 0}}, "PBE0-D3(BJ) against ωB97M-V": {"on_each_member's_sign": {"agree": 3, "disagree": 0}, "on_each_pair's_order": {"agree": 3, "disagree": 0}, "mean_difference": 0.0333, "mean_absolute_difference_as_percent_of_the_mean_size": 7.9, "mean_absolute_difference_in_changes_between_members_as_percent_of_their_mean_size": 20.8}, "r²SCAN-D4 against ωB97M-V": {"on_each_member's_sign": {"agree": 3, "disagree": 0}, "on_each_pair's_order": {"agree": 3, "disagree": 0}, "mean_difference": 0.07, "mean_absolute_difference_as_percent_of_the_mean_size": 11.8, "mean_absolute_difference_in_changes_between_members_as_percent_of_their_mean_size": 30.6}, "B2GP-PLYP-D3(BJ) against ωB97M-V": {"on_each_member's_sign": {"agree": 3, "disagree": 0}, "on_each_pair's_order": {"agree": 3, "disagree": 0}, "mean_difference": 0.143, "mean_absolute_difference_as_percent_of_the_mean_size": 18.8, "mean_absolute_difference_in_changes_between_members_as_percent_of_their_mean_size": 30.6}, "CCSD(T) against ωB97M-V": {"on_each_member's_sign": {"agree": 3, "disagree": 0}, "on_each_pair's_order": {"agree": 3, "disagree": 0}, "mean_difference": 0.0633, "mean_absolute_difference_as_percent_of_the_mean_size": 11.8, "mean_absolute_difference_in_changes_between_members_as_percent_of_their_mean_size": 27.8}}}, {"quantity": "the threshold at 0 K of dissociative ionisation, in eV", "methods_and_checks": ["A threshold is the least energy that an electron has to bring for the parts at rest, with no barrier or resonance calculated, and a negative one means that the step gives out energy. Single points in PySCF, in a triple-zeta basis with diffuse functions (quadruple zeta for CCSD(T)), on ωB97X-D3(BJ) structures, with a shared spin–orbit shift and, unless the value is vertical, zero-point energy. A member may never have been made. Each ion has the lowest form that any start reached. Other isomers weren't searched for, and may lie lower. The check that follows covers only the members that are marked as within it. On 16 measured thresholds of dissociative ionisation (of halomethanes, three hydrides and three carbonyls), ωB97M-V is off by a mean of 0.25 eV (2.1%), which passes the limit of 3% that was set beforehand, as do its trends."], "members": [{"member": "e⁻ + MoHCl → MoH⁺ + Cl + 2 e⁻", "ωB97M-V": 11.44, "PBE0-D3(BJ)": 11.56, "r²SCAN-D4": 11.82, "B2GP-PLYP-D3(BJ)": 11.48, "CCSD(T)": 11.5}, {"member": "e⁻ + Mo(O)HCl → Mo(O)H⁺ + Cl + 2 e⁻", "ωB97M-V": 12.54, "PBE0-D3(BJ)": 12.59, "r²SCAN-D4": 12.73, "B2GP-PLYP-D3(BJ)": 12.51, "CCSD(T)": 12.51}, {"member": "e⁻ + MoO2HCl → MoO2H⁺ (rearranged) + Cl + 2 e⁻", "note": "MoO2H⁺ has 1 stretched or broken Mo–H bond (2.69 Å) and 1 new O–H contact at a bonding distance (0.97 Å). So this value isn't comparable with an intact ion's. ωB97M-V is 0.46 eV from CCSD(T) for this value, so the main value is unsure. CCSD(T) is unsure, since its triples move it by 0.71 eV for this value.", "ωB97M-V": 12.22, "PBE0-D3(BJ)": 12.39, "r²SCAN-D4": 12.91, "B2GP-PLYP-D3(BJ)": 12.82, "CCSD(T)": 12.68}], "agreement": {"margin": 0.05, "all methods": {"on_each_member's_sign": {"agree": 3, "disagree": 0}, "on_each_pair's_order": {"agree": 2, "disagree": 1}}, "PBE0-D3(BJ) against ωB97M-V": {"on_each_member's_sign": {"agree": 3, "disagree": 0}, "on_each_pair's_order": {"agree": 3, "disagree": 0}, "mean_difference": 0.113, "mean_absolute_difference_as_percent_of_the_mean_size": 0.9, "mean_absolute_difference_in_changes_between_members_as_percent_of_their_mean_size": 10.9}, "r²SCAN-D4 against ωB97M-V": {"on_each_member's_sign": {"agree": 3, "disagree": 0}, "on_each_pair's_order": {"agree": 2, "disagree": 1}, "mean_difference": 0.42, "mean_absolute_difference_as_percent_of_the_mean_size": 3.5, "mean_absolute_difference_in_changes_between_members_as_percent_of_their_mean_size": 45.5}, "B2GP-PLYP-D3(BJ) against ωB97M-V": {"on_each_member's_sign": {"agree": 3, "disagree": 0}, "on_each_pair's_order": {"agree": 2, "disagree": 1}, "mean_difference": 0.203, "mean_absolute_difference_as_percent_of_the_mean_size": 1.9, "mean_absolute_difference_in_changes_between_members_as_percent_of_their_mean_size": 57.3}, "CCSD(T) against ωB97M-V": {"on_each_member's_sign": {"agree": 3, "disagree": 0}, "on_each_pair's_order": {"agree": 2, "disagree": 1}, "mean_difference": 0.163, "mean_absolute_difference_as_percent_of_the_mean_size": 1.5, "mean_absolute_difference_in_changes_between_members_as_percent_of_their_mean_size": 44.5}}}, {"quantity": "the threshold at 0 K of dissociative attachment, with the electron on what remains, in eV", "methods_and_checks": ["A threshold is the least energy that an electron has to bring for the parts at rest, with no barrier or resonance calculated, and a negative one means that the step gives out energy. Single points in PySCF, in a triple-zeta basis with diffuse functions (quadruple zeta for CCSD(T)), on ωB97X-D3(BJ) structures, with a shared spin–orbit shift and, unless the value is vertical, zero-point energy. A member may never have been made. Each ion has the lowest form that any start reached. Other isomers weren't searched for, and may lie lower. Thresholds of attachment aren't checked against measurements."], "members": [{"member": "e⁻ + MoHCl → MoH⁻ + Cl", "note": "The methods disagree on the spin of MoH⁻: the septet is lower in PBE0-D3(BJ) and r²SCAN-D4, by up to 0.05 eV. The relaxed MoH⁻ is taken as the quintet in every method. In the reference determinant of CCSD(T), MoH⁻ is a mixture of spins (⟨S²⟩ is 6.57, against 6.00 for a pure quintet), which makes CCSD(T) and B2GP-PLYP-D3(BJ) less sure.", "ωB97M-V": 3.43, "PBE0-D3(BJ)": 3.5, "r²SCAN-D4": 3.55, "B2GP-PLYP-D3(BJ)": 3.51, "CCSD(T)": 3.28}, {"member": "e⁻ + Mo(O)HCl → Mo(O)H⁻ + Cl", "note": "The triplet of Mo(O)H⁻ lies too close to its quintet to be sure of its spin.", "ωB97M-V": 3.49, "PBE0-D3(BJ)": 3.43, "r²SCAN-D4": 3.43, "B2GP-PLYP-D3(BJ)": 3.66, "CCSD(T)": 3.49}, {"member": "e⁻ + MoO2HCl → MoO2H⁻ + Cl", "ωB97M-V": 2.09, "PBE0-D3(BJ)": 2.22, "r²SCAN-D4": 2.46, "B2GP-PLYP-D3(BJ)": 2.57, "CCSD(T)": 2.3}], "agreement": {"margin": 0.05, "all methods": {"on_each_member's_sign": {"agree": 3, "disagree": 0}, "on_each_pair's_order": {"agree": 2, "disagree": 1}}, "PBE0-D3(BJ) against ωB97M-V": {"on_each_member's_sign": {"agree": 3, "disagree": 0}, "on_each_pair's_order": {"agree": 2, "disagree": 1}, "mean_difference": 0.0467, "mean_absolute_difference_as_percent_of_the_mean_size": 2.9, "mean_absolute_difference_in_changes_between_members_as_percent_of_their_mean_size": 13.6}, "r²SCAN-D4 against ωB97M-V": {"on_each_member's_sign": {"agree": 3, "disagree": 0}, "on_each_pair's_order": {"agree": 2, "disagree": 1}, "mean_difference": 0.143, "mean_absolute_difference_as_percent_of_the_mean_size": 6.1, "mean_absolute_difference_in_changes_between_members_as_percent_of_their_mean_size": 30.7}, "B2GP-PLYP-D3(BJ) against ωB97M-V": {"on_each_member's_sign": {"agree": 3, "disagree": 0}, "on_each_pair's_order": {"agree": 3, "disagree": 0}, "mean_difference": 0.243, "mean_absolute_difference_as_percent_of_the_mean_size": 8.1, "mean_absolute_difference_in_changes_between_members_as_percent_of_their_mean_size": 28.6}, "CCSD(T) against ωB97M-V": {"on_each_member's_sign": {"agree": 3, "disagree": 0}, "on_each_pair's_order": {"agree": 3, "disagree": 0}, "mean_difference": 0.02, "mean_absolute_difference_as_percent_of_the_mean_size": 4.0, "mean_absolute_difference_in_changes_between_members_as_percent_of_their_mean_size": 25.7}}}]}